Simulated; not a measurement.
{"formula": "Ca3N2", "space_group": "C2/m", "property": "effective masses", "method": {"name": "r²SCAN without spin–orbit coupling or phonons, as the bare bands' conductivity masses, averaged over each edge's carriers at 300 K", "program": "The DFT code and BoltzTraP2 26.3.1", "known_error": "In our tests against HSE06 with spin–orbit coupling, r²SCAN's mean masses were 8% off for the electrons of 12 semiconductors and 13% off for the holes of nine, which were mostly too light."}, "notes": ["A carrier's mass is the harmonic mean over directions.", "The distance to the next band is the least at one k-point, among the states within 0.1 eV of the edge.", "Coordinates of k are in the reciprocal axes of the conventional cell.", "The remaining notes are on the crystal's structure and ground state.", "A real form can lie above another if it is made at high pressure or temperature. DFT can also misrank two forms, as r²SCAN puts rutile above anatase, and hcp Co above bcc.", "The gap in r²SCAN is typically 20 to 30% too narrow, by our tests."], "caution": "The crystal's structure or ground state is in some doubt; see the notes after the results.", "values": {"electron_mass_mₑ": 0.33, "electron_masses_by_direction_mₑ": {"at 4° from the normal to the bc plane": 0.28, "along b": 0.35, "at 4° from c": 0.37}, "electron_density_of_states_mass_mₑ": 0.32, "effective_density_of_conduction_states_at_300_K_per_cm3": 4.6e+18, "conduction_bottom_at": "Γ", "distance_to_the_next_conduction_band_eV": 0.68, "hole_mass_mₑ": 1.9, "hole_masses_by_direction_mₑ": {"along b": 1.0, "along c": 1.9, "normal to the bc plane": 12}, "hole_density_of_states_mass_mₑ": 2.3, "effective_density_of_valence_states_at_300_K_per_cm3": 8.8e+19, "valence_top_at": "zone-boundary point k = (1, 0, 0)", "distance_to_the_next_valence_band_eV": 0.09}, "structure": {"cell": {"a": 14.872, "b": 3.777, "c": 9.299, "beta": 100.51}, "sites": [["Ca", "2a", 0, 0, 0], ["Ca", "4i", 0.0302, 0, 0.6597], ["Ca", "4i", 0.2904, 0, 0.3791], ["Ca", "4i", 0.3278, 0, 0.0346], ["Ca", "4i", 0.3732, 0, 0.7216], ["N", "4i", 0.141, 0, 0.4881], ["N", "4i", 0.1825, 0, 0.1305], ["N", "4i", 0.4692, 0, 0.1885]], "relaxed_in": "r²SCAN", "starting_structure": "a calculated one from the Materials Project"}, "ground_state": {"method": "r²SCAN", "program": "dft", "energy_above_hull_meV_per_atom": 39, "magnetic_order": "none"}, "notes_on_the_results": {"notes": ["The remaining notes are on the crystal's structure and ground state.", "The crystal lies 39 meV per atom above another structure of this formula, one from the Materials Project in space group Ia-3."]}, "run_times": {"this_property": ["r²SCAN single point with band energies, 6 runs (15 atoms, 36 k-points): from 7 s (bands at 69 k-points) to 14 s (bands at 320 k-points) on 16 vCPUs (AMD EPYC), summing to 62 s.", "BoltzTraP2, band interpolation and Boltzmann transport (15 atoms, 7 bands, 593 irreducible k-points): 28 s on 4 vCPUs (Intel Xeon).", "Together these used 18 vCPU-minutes."]}}